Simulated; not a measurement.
{"formula": "BaPd2O3", "space_group": "I4_1/amd", "property": "electric field gradients and quadrupole couplings", "method": {"name": "r²SCAN", "program": "dft", "known_error": "In our tests on 74 crystals, 83 quadrupole couplings of various elements lay typically 10% from the measured ones, and within 25% four times in five, though small ones can be far off."}, "notes": ["The gradients are for atoms at rest. Vzz is the tensor's principal value of largest size. A coupling is the size of eQVzz/h, for the isotope's tabulated quadrupole moment Q (Stone, IAEA, INDC(NDS)-0833, 2021). A site's number counts its element's sites in the structure's order.", "The remaining notes are on the crystal's structure and ground state.", "In our tests on compounds of Rh, Ir, Pd, Pt or Au with oxygen or a halogen, the gap in r²SCAN was typically 30 to 50% narrower than HSE06's, which may itself be too wide."], "structure": {"origin_choice": 2, "cell": {"a": 5.927, "c": 10.767}, "sites": [["Ba", "4a", 0, 0.75, 0.125], ["Pd", "8d", 0, 0, 0.5], ["O", "4b", 0, 0.25, 0.375], ["O", "8e", 0, 0.25, 0.1212]], "relaxed_in": "r²SCAN", "starting_structure": "a guess, made by putting other elements into another crystal's structure, and relaxing or resizing it with learned potentials"}, "values": {"sites": {"Ba": {"Vzz_1e21_V_per_m2": -10.5, "asymmetry": 0.0, "isotope": "137Ba", "quadrupole_coupling_size_MHz": 60.1, "highest_NQR_line_MHz": 30.0}, "Pd": {"Vzz_1e21_V_per_m2": null}, "O1": {"Vzz_1e21_V_per_m2": 2.19, "asymmetry": 0.0, "Vzz_axis": "along c", "isotope": "17O", "quadrupole_coupling_size_MHz": 1.36, "highest_NQR_line_MHz": 0.407}, "O2": {"Vzz_1e21_V_per_m2": -8.0, "asymmetry": 0.27, "Vzz_axis": "at right angles to c", "isotope": "17O", "quadrupole_coupling_size_MHz": 4.96, "highest_NQR_line_MHz": 1.47}}}, "ground_state": {"method": "r²SCAN", "program": "dft", "energy_above_hull_meV_per_atom": 9, "magnetic_order": "none"}, "notes_on_the_results": {"notes": ["In 10²¹ V/m², Vzz comes out as +6.88 (asymmetry 0.46) at Pd. That isn't given as a value, since it's what is left of large parts that cancel, on which our codes have disagreed.", "By Löwdin's projections, O1's p orbital along the axis of Vzz holds 1.61 electrons, and the two across it 1.65 each on average; O2's p orbital along the axis of Vzz holds 1.79 electrons, and the two across it 1.59 each on average. These counts move charge from anions to cations, so they compare only between sites with like neighbours, and to about 0.03 electron. In our tests an imbalance of under 0.2 electron followed the gradient poorly.", "The remaining notes are on the crystal's structure and ground state.", "The crystal's relaxation began in space group P4_12_12 with 24 atoms in the primitive cell, and ended within 0.03 Å of the higher symmetry of space group I4_1/amd."]}, "run_times": {"this_property": ["r²SCAN single point with electric field gradients (12 atoms, 200 k-points): 22 s on 4 vCPUs (Intel Xeon).", "r²SCAN single point (12 atoms, 200 k-points): 16 s on 4 vCPUs (AMD EPYC).", "Together these used 2.5 vCPU-minutes."]}}